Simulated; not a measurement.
{"formula": "Fe2VAl", "space_group": "Fm-3m", "property": "Seebeck coefficient against doping and temperature", "of": {"carriers": "holes"}, "method": {"name": "Boltzmann equation at a constant relaxation time, on r²SCAN's bands with spin–orbit coupling", "program": "The DFT code and BoltzTraP2 26.3.1", "known_error": "In our tests on six undoped semimetals at 300 K, it had the wrong sign in four, and missed the measured coefficients by 9 to 177 μV/K. In later tests with the DFT code on ScAs and WSi₂, whose bands overlap by over 1 eV, it had the right signs, and missed their small coefficients by up to 7 μV/K. In our tests on 18 doped crystals with gaps under 1 eV in r²SCAN, it missed 76 measured coefficients by 24 μV/K in the median, and nine in ten by under 100."}, "notes": ["BoltzTraP2 interpolated the bands from 72 k-points that symmetry leaves distinct, and misses further points near the edges by about 1 meV.", "The undoped values hang on the gap, and the coefficient above all on the assumption that electrons and holes have the same relaxation time.", "Each mass is that of one parabolic band with as many holes and the same conductivity or Seebeck coefficient. Those are of the holes alone, and count the undoped crystal's own among them.", "While one sign of carrier conducts, the coefficient depends on how the relaxation time changes with energy, and not on its length. The second set of values has scattering in proportion to the density of states, which in doped crystals missed measurements by more, nearly always falling short, and sometimes had the wrong sign.", "Doping only moves the Fermi level in the static crystal's bands, which is crude at 10²¹ per cm³. Phonon drag and polarons are left out, and whether the crystal can be so doped or so heated isn't calculated.", "The remaining notes are on the crystal's structure and ground state.", "In an intermetallic compound, boride, carbide or silicide of a transition metal, the gap in r²SCAN can be too wide as well as too narrow."], "caution": "Some of these results are doubtful; see the notes after them.", "values": {"net_doping_per_cm3": [1e+18, 1e+19, 1e+20, 1e+21], "seebeck_coefficient_microvolt_per_K": {"300 K": [-57, 282, 178, 62], "600 K": [-84, -38, 209, 131], "900 K": [-63, -52, 65, 190]}, "seebeck_coefficient_with_scattering_by_density_of_states_microvolt_per_K": {"300 K": [-142, 155, 92, 25], "600 K": [-150, -135, 54, 47], "900 K": [-124, -122, -89, 55]}, "conductivity_over_relaxation_time_1e18_per_ohm_m_s": {"300 K": [0.16, 0.31, 2.7, 23], "600 K": [1.8, 1.7, 2.8, 21], "900 K": [5.4, 5.3, 5.2, 19]}, "undoped_seebeck_coefficient_microvolt_per_K": {"300 K": -152, "600 K": -89, "900 K": -64}, "undoped_seebeck_coefficient_with_scattering_by_density_of_states_microvolt_per_K": {"300 K": -201, "600 K": -151, "900 K": -124}, "undoped_conductivity_over_relaxation_time_1e18_per_ohm_m_s": {"300 K": 0.17, "600 K": 1.9, "900 K": 5.4}, "undoped_carriers_of_each_sign_per_cm3": {"300 K": 1.8e+18, "600 K": 2.3e+19, "900 K": 8e+19}, "fermi_level_below_the_valence_band_top_eV": {"300 K": [-0.06, -0.02, 0.05, 0.2], "600 K": [-0.08, -0.07, 0.0, 0.18], "900 K": [-0.1, -0.1, -0.05, 0.13]}, "conductivity_mass_in_electron_masses": {"300 K": [0.99, 1.0, 1.0, 1.2], "600 K": [1.1, 1.1, 1.2, 1.3], "900 K": [1.4, 1.4, 1.4, 1.5]}, "seebeck_mass_in_electron_masses": {"300 K": [1.4, 1.4, 1.7, 2.1], "600 K": [2.0, 2.0, 2.0, 2.6], "900 K": [2.6, 2.6, 2.7, 3.2]}, "highest_power_factor_over_relaxation_time_1e10_W_per_m_K2_s": {"300 K": 10, "600 K": 37, "900 K": 68}, "doping_at_that_power_factor_per_cm3": {"300 K": 3e+20, "600 K": 1e+21, "900 K": 1e+21}, "seebeck_coefficient_at_that_power_factor_microvolt_per_K": {"300 K": 114, "600 K": 131, "900 K": 190}, "gap_of_these_bands_eV": 0.13}, "structure": {"cell": {"a": 5.657}, "sites": [["Fe", "8c", 0.25, 0.25, 0.25], ["V", "4a", 0, 0, 0], ["Al", "4b", 0.5, 0.5, 0.5]], "relaxed_in": "r²SCAN", "starting_structure": "a calculated one from the Materials Project"}, "ground_state": {"method": "r²SCAN", "program": "dft", "energy_above_hull_meV_per_atom": 0, "magnetic_order": "none"}, "notes_on_the_results": {"notes": ["The undoped crystal's own electrons and holes change the coefficient by 10 μV/K or more up to 10¹⁹ per cm³ at 300 K, up to 10²⁰ at 600 K and up to 10²⁰ at 900 K, and the second set's often at heavier doping and lower temperature too. Those values, of which some even have their sign reversed, hang on the gap, and on giving electrons and holes the same relaxation time.", "The bands have a gap of 0.13 eV, against a gap of 0.17 eV without spin–orbit coupling. A narrow gap or an overlap can change much with the method, and these results with it.", "Within 0.3 eV of their top, the valence bands have maxima at Γ (one valley) and at Γ (one valley, shared by 2 bands, 0.05 eV lower).", "The highest power factor is sought among the dopings of 10¹⁷ to 10²¹ per cm³ that give the coefficient the carriers' own sign, and leave the Fermi level within 0.5 eV of the gap. At 600 and 900 K it is still rising at one of those limits."]}, "run_times": {"this_property": ["r²SCAN+SOC single point with band energies, 3 runs (4 atoms, 7×7×7 k-mesh): from 9 s (bands at 35 k-points) to 10 s (bands at 56 k-points) on 4 vCPUs (AMD EPYC), summing to 28 s.", "BoltzTraP2, band interpolation and Boltzmann transport (4 atoms, 7 bands, 72 irreducible k-points): 9 s on 4 vCPUs (Intel Xeon).", "BoltzTraP2, band interpolation and search for valleys (4 atoms, 7 bands, 72 irreducible k-points): 4 s on 4 vCPUs (Intel Xeon).", "Together these used 2.7 vCPU-minutes."]}}